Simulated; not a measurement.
{"material": "amorphous SiO₂/largely crystalline HfO₂ with an oxide layer of 75% Eu and 25% La", "family": "dipole layers between amorphous silica and largely crystalline hafnia", "design": {"dopant": "Eu", "codopant": "La", "share": 25}, "added_cations_1e14_per_cm2": {"Eu": 5.44, "La": 1.81}, "method": "Learned potentials made this structure. NEP89 quenched the two films, and PET-MAD relaxed them, and then, with every mass set to 25 u, melted the middle of the stack at 5000 K, held it at 3200 K for 4.5 ps, cooled it to 1400 K in 9 ps and then to 100 K, and relaxed it. r²SCAN in VASP at 420 eV (PAW, Γ point, dipole correction) then relaxed it for up to 12 steps, towards 0.12 eV/Å. Atoms tagged 0 stayed where the potentials put them, and those tagged 2 moved as one body. A threshold shift is the vacuum step of a blank, which is the same stack with a layer of HfO₂, less this stack's. The learned potential is poor for open 4f shells, so it melted Y in place of Eu, and only the DFT relaxation tells the two apart. There Eu is trivalent, with its 4f electrons held in the core, so their levels are left out of the gap. Our DFT code has no PAW file of Eu, Gd or Yb with 4f in the core, so VASP calculated these cells. The undoped ones are our DFT code's.", "check_against_measurements": "This method missed its check: for six elements, differences between mean shifts were 0.32 V off, where 0.25 was allowed and predicting no change gives 0.44. That supports a large change's direction, and not its size. The other quantities are unchecked. No measured shift was compared for Eu.", "limits": "There is no silicon channel, gate metal or fixed charge, and the layer was put at the interface by hand. The potentials have no explicit long-range electrostatics. PET-MAD's energies favour large dipoles more than r²SCAN's do, so it probably exaggerates differences between layers. The slab's free faces can set its gap. The melt's height is fixed by an assumed volume for each oxide, which the added thickness mostly repeats.", "note": "This is one small glass. Its step scatters from glass to glass by 0.6 to 1.2 V, depending on the layer, so only the mean of many is a prediction. A state's shares are of its weight inside VASP's PAW spheres, and another division would give other shares.", "zero_of_the_shifts": "The blank only adds HfO₂ to HfO₂, which should shift nothing, yet its vacuum step lies 0.26 ± 0.05 V from that of the stack with no layer, for an unknown cause. So the zero of these shifts is unsure by about that much, and those from the blank were mostly more negative than the measured ones.", "threshold_shift_of_all_cells_V": {"mean": -0.453, "standard_error": 0.068, "cells": 128, "mean_from_the_stack_with_no_layer": -0.188}, "r2SCAN": {"vacuum_step_hafnia_less_silica_eV": -1.37, "slab_gap_eV": 3.787, "highest_filled_state_shares": {"Si": 0.0, "O": 0.85, "Hf": 0.02, "La": 0.04, "Eu": 0.09}, "lowest_empty_state_shares": {"Si": 0.0, "O": 0.14, "Hf": 0.85, "La": 0.0, "Eu": 0.01}, "threshold_shift_V": -0.471, "largest_force_left_eV_per_angstrom": 0.2, "dopants": {"Eu": {"effective_coordination_number": 5.49, "oxygen_bond_angstrom": 2.335, "share_of_its_oxygens_on_Si": 0.46, "share_of_its_oxygens_on_Hf": 0.57}, "La": {"effective_coordination_number": 5.9, "oxygen_bond_angstrom": 2.474, "share_of_its_oxygens_on_Si": 0.33, "share_of_its_oxygens_on_Hf": 0.5}}, "Si_O_Si_bridges": 42, "oxygens_on_one_Si": 12, "O_O_bonds": 0}, "structure_from_the_learned_potentials": {"cell_angstrom": [10.5, 10.5, 30.0], "elements": "Si O O O O Si Si O O O Si O Si O O Si Si O Si Si O O O O O O O Si O O Si O O O O O O O Si O Si Si O O Si O Si O O O O Si O O O O Si O O O Si O O Si O O Si O O Si Si Si O O O O Hf O O Hf Hf O O O O O Hf O O O O O Hf O O O Hf O O O O O O Hf O O Hf Hf Hf O O O O O Hf O O Hf Hf Hf O O Hf O O Hf O O O O Hf Hf O O Hf O Hf O Hf Hf O Hf Hf O La O Eu O O Eu O O Eu La O O O Eu O Eu O O Eu O", "tags": "11111010010010001101010101001101001111001001101010010010000111100101101111211121121112111212112221221111212212122111111222222121212211222212222211111111111111111111", "positions_angstrom": [[7.736, 3.679, 14.249], [7.114, 7.149, 13.151], [2.527, 8.542, 10.808], [8.408, 9.371, 12.926], [8.445, 4.488, 13.002], [1.683, 9.349, 6.171], [9.226, 6.73, 9.874], [3.358, 4.165, 8.766], [4.925, 0.256, 5.928], [8.477, 7.791, 10.819], [9.61, 0.079, 6.355], [5.833, 0.377, 8.395], [3.394, 1.686, 11.692], [0.012, 7.313, 9.047], [5.95, 8.423, 5.599], [5.747, 9.278, 8.665], [8.303, 1.994, 10.293], [2.494, 2.904, 12.305], [7.364, 8.308, 6.443], [6.02, 2.742, 12.232], [2.105, 6.207, 8.014], [0.454, 4.262, 12.737], [8.967, 1.576, 6.177], [9.778, 1.2, 13.272], [4.511, 8.769, 7.72], [5.234, 8.796, 10.131], [7.072, 8.589, 8.026], [4.584, 9.181, 6.125], [8.796, 0.54, 10.865], [2.689, 0.273, 12.119], [1.116, 0.447, 8.476], [5.427, 4.22, 12.312], [8.209, 4.13, 6.867], [3.106, 8.949, 5.448], [9.781, 7.128, 13.103], [1.905, 5.339, 18.182], [6.844, 2.396, 10.867], [4.837, 1.62, 12.364], [8.014, 2.541, 7.099], [8.266, 6.064, 8.767], [8.462, 7.758, 12.464], [0.682, 6.831, 7.642], [0.907, 7.991, 6.564], [0.322, 9.578, 12.114], [4.037, 7.879, 10.836], [1.533, 2.036, 8.461], [9.439, 10.497, 12.295], [8.243, 2.182, 8.671], [1.796, 4.949, 10.596], [2.145, 10.183, 7.483], [6.48, 2.259, 6.691], [1.667, 9.805, 11.275], [10.131, 0.107, 7.912], [10.202, 5.732, 6.986], [6.976, 2.459, 13.52], [7.892, 6.78, 6.274], [8.597, 5.654, 7.218], [3.987, 2.076, 7.501], [8.492, 9.428, 6.035], [9.686, 5.552, 10.855], [2.02, 4.456, 12.127], [3.804, 6.494, 9.99], [9.399, 3.03, 10.912], [5.31, 1.259, 7.132], [0.48, 10.253, 5.477], [3.518, 1.889, 10.103], [3.064, 2.584, 8.699], [1.164, 0.078, 9.993], [4.376, 7.729, 12.398], [2.675, 5.5, 9.334], [2.409, 4.368, 16.854], [9.542, 4.321, 11.844], [0.655, 7.682, 19.896], [3.86, 2.766, 20.556], [2.005, 9.289, 22.739], [3.863, 5.01, 16.427], [1.864, 0.798, 16.979], [7.775, 3.531, 17.692], [9.004, 9.289, 22.737], [8.444, 1.788, 16.884], [2.059, 6.149, 20.132], [3.756, 8.962, 24.551], [3.664, 10.42, 20.868], [8.683, 1.076, 18.862], [10.469, 2.707, 20.426], [2.001, 1.316, 22.537], [1.756, 1.916, 20.603], [0.639, 0.059, 20.89], [10.462, 1.543, 16.58], [5.504, 4.037, 22.737], [9.421, 5.84, 18.491], [9.005, 4.041, 22.741], [5.125, 1.26, 20.377], [1.093, 9.483, 17.845], [3.754, 1.27, 24.491], [0.253, 6.522, 24.502], [3.756, 10.402, 23.021], [2.762, 2.797, 17.173], [7.255, 6.521, 24.497], [2.006, 4.04, 22.736], [5.353, 1.492, 18.422], [7.155, 0.221, 20.775], [6.73, 2.819, 20.509], [8.309, 5.366, 16.905], [0.257, 3.711, 24.55], [8.496, 8.214, 19.702], [5.504, 7.816, 24.127], [0.254, 10.404, 23.022], [8.604, 2.019, 20.572], [7.253, 3.711, 24.552], [3.75, 5.352, 20.915], [0.254, 8.964, 24.55], [9.002, 1.317, 22.54], [5.401, 5.035, 18.602], [5.564, 4.517, 20.436], [7.793, 10.201, 16.948], [0.309, 5.363, 20.926], [7.604, 9.725, 18.996], [9.152, 6.47, 20.346], [9.004, 7.817, 24.128], [9.006, 6.568, 22.543], [3.756, 6.52, 24.499], [5.504, 2.565, 24.127], [5.502, 1.316, 22.541], [0.254, 1.27, 24.494], [1.9, 9.408, 19.696], [7.253, 8.962, 24.552], [3.077, 7.697, 19.186], [5.502, 6.564, 22.544], [6.808, 4.676, 15.158], [9.005, 2.565, 24.126], [2.004, 7.818, 24.131], [9.637, 6.518, 15.919], [7.356, 5.417, 20.857], [0.255, 5.156, 23.028], [5.506, 9.287, 22.735], [3.755, 5.154, 23.026], [7.255, 1.269, 24.498], [5.561, 0.13, 16.837], [7.255, 5.152, 23.025], [2.003, 6.568, 22.546], [2.005, 2.565, 24.123], [7.256, 10.403, 23.024], [3.754, 3.711, 24.551], [3.442, 9.242, 14.528], [6.984, 6.766, 17.082], [0.622, 7.345, 17.419], [5.626, 9.888, 14.995], [2.208, 0.911, 19.014], [5.095, 5.988, 13.528], [8.926, 3.198, 15.259], [5.831, 9.128, 18.265], [0.764, 6.228, 14.345], [7.244, 8.304, 15.207], [3.607, 10.198, 16.743], [4.966, 7.368, 15.322], [6.508, 1.81, 16.127], [0.53, 2.349, 14.539], [1.991, 0.79, 14.967], [4.779, 6.952, 17.485], [1.287, 4.403, 15.668], [2.695, 5.5, 13.117], [5.423, 3.437, 17.066], [1.824, 7.618, 15.6]]}, "structure_after_r2SCAN": {"cell_angstrom": [10.5, 10.5, 30.0], "elements": "Si O O O O Si Si O O O Si O Si O O Si Si O Si Si O O O O O O O Si O O Si O O O O O O O Si O Si Si O O Si O Si O O O O Si O O O O Si O O O Si O O Si O O Si O O Si Si Si O O O O Hf O O Hf Hf O O O O O Hf O O O O O Hf O O O Hf O O O O O O Hf O O Hf Hf Hf O O O O O Hf O O Hf Hf Hf O O Hf O O Hf O O O O Hf Hf O O Hf O Hf O Hf Hf O Hf Hf O La O Eu O O Eu O O Eu La O O O Eu O Eu O O Eu O", "tags": "11111010010010001101010101001101001111001001101010010010000111100101101111211121121112111212112221221111212212122111111222222121212211222212222211111111111111111111", "positions_angstrom": [[7.854, 3.698, 14.248], [7.091, 7.209, 13.132], [2.515, 8.508, 10.823], [8.389, 9.443, 12.861], [8.481, 4.533, 12.98], [1.683, 9.349, 6.171], [9.214, 6.758, 9.863], [3.358, 4.165, 8.766], [4.925, 0.256, 5.928], [8.421, 7.825, 10.767], [9.61, 0.079, 6.355], [5.833, 0.377, 8.395], [3.439, 1.679, 11.689], [0.012, 7.313, 9.047], [5.95, 8.423, 5.599], [5.747, 9.278, 8.665], [8.322, 2.04, 10.29], [2.496, 2.876, 12.305], [7.364, 8.308, 6.443], [6.064, 2.771, 12.266], [2.105, 6.207, 8.014], [0.493, 4.298, 12.699], [8.967, 1.576, 6.177], [9.853, 1.22, 13.284], [4.511, 8.769, 7.72], [5.223, 8.795, 10.133], [7.072, 8.589, 8.026], [4.584, 9.181, 6.125], [8.842, 0.601, 10.86], [2.744, 0.256, 12.087], [1.116, 0.447, 8.476], [5.443, 4.228, 12.393], [8.209, 4.13, 6.867], [3.106, 8.949, 5.448], [9.722, 7.223, 13.074], [2.352, 5.566, 18.089], [6.872, 2.448, 10.883], [4.876, 1.635, 12.384], [8.014, 2.541, 7.099], [8.266, 6.064, 8.767], [8.404, 7.826, 12.408], [0.682, 6.831, 7.642], [0.907, 7.991, 6.564], [0.334, 9.602, 12.103], [4.039, 7.869, 10.853], [1.533, 2.036, 8.461], [9.467, 10.545, 12.286], [8.243, 2.182, 8.671], [1.788, 4.924, 10.571], [2.145, 10.183, 7.483], [6.48, 2.259, 6.691], [1.685, 9.797, 11.27], [10.131, 0.107, 7.912], [10.202, 5.732, 6.986], [7.062, 2.49, 13.523], [7.892, 6.78, 6.274], [8.597, 5.654, 7.218], [3.987, 2.076, 7.501], [8.492, 9.428, 6.035], [9.712, 5.621, 10.865], [2.053, 4.44, 12.09], [3.806, 6.486, 10.002], [9.425, 3.094, 10.872], [5.31, 1.259, 7.132], [0.48, 10.253, 5.477], [3.542, 1.901, 10.104], [3.064, 2.584, 8.699], [1.199, 0.071, 9.987], [4.367, 7.733, 12.418], [2.675, 5.5, 9.334], [2.666, 4.55, 16.733], [9.573, 4.371, 11.823], [0.974, 7.832, 19.858], [4.22, 2.885, 20.474], [2.369, 9.429, 22.62], [4.097, 5.13, 16.13], [2.151, 0.94, 16.912], [8.14, 3.608, 17.692], [9.367, 9.429, 22.619], [8.746, 1.881, 16.845], [2.422, 6.342, 20.104], [4.119, 9.103, 24.433], [4.01, 10.578, 20.776], [9.019, 1.152, 18.798], [10.828, 2.836, 20.322], [2.364, 1.456, 22.419], [2.134, 2.085, 20.508], [0.984, 0.221, 20.81], [10.751, 1.665, 16.539], [5.868, 4.177, 22.619], [9.754, 5.928, 18.427], [9.369, 4.181, 22.622], [5.493, 1.384, 20.29], [1.409, 9.638, 17.79], [4.117, 1.41, 24.373], [0.617, 6.662, 24.383], [4.119, 10.542, 22.902], [3.017, 2.971, 17.055], [7.618, 6.661, 24.378], [2.369, 4.181, 22.617], [5.658, 1.592, 18.351], [7.506, 0.335, 20.698], [7.084, 2.93, 20.42], [8.59, 5.445, 16.9], [0.62, 3.851, 24.432], [8.842, 8.308, 19.56], [5.868, 7.957, 24.009], [0.617, 10.544, 22.903], [8.969, 2.152, 20.46], [7.616, 3.851, 24.434], [4.111, 5.488, 20.822], [0.617, 9.105, 24.432], [9.366, 1.457, 22.422], [5.648, 5.084, 18.52], [5.917, 4.618, 20.349], [8.109, 10.288, 16.899], [0.683, 5.503, 20.828], [7.932, 9.83, 18.928], [9.523, 6.604, 20.264], [9.367, 7.957, 24.009], [9.369, 6.708, 22.425], [4.119, 6.661, 24.381], [5.867, 2.705, 24.008], [5.865, 1.456, 22.422], [0.617, 1.411, 24.375], [2.214, 9.58, 19.629], [7.616, 9.102, 24.433], [3.409, 7.908, 19.217], [5.866, 6.704, 22.425], [6.956, 4.693, 15.191], [9.368, 2.706, 24.008], [2.367, 7.958, 24.012], [9.786, 6.678, 15.868], [7.711, 5.543, 20.747], [0.618, 5.296, 22.91], [5.869, 9.427, 22.617], [4.119, 5.295, 22.907], [7.618, 1.41, 24.379], [5.878, 0.222, 16.785], [7.618, 5.293, 22.907], [2.366, 6.708, 22.428], [2.368, 2.706, 24.005], [7.619, 10.544, 22.905], [4.118, 3.852, 24.432], [3.746, 9.415, 14.455], [7.255, 6.813, 17.086], [0.887, 7.479, 17.339], [5.948, 10.01, 14.952], [2.54, 1.069, 18.927], [5.079, 5.998, 13.699], [9.112, 3.267, 15.198], [6.148, 9.239, 18.224], [0.881, 6.409, 14.219], [7.505, 8.335, 15.2], [3.915, 10.392, 16.682], [5.186, 7.58, 15.382], [6.845, 1.888, 16.081], [0.738, 2.434, 14.439], [2.252, 0.891, 14.905], [5.017, 7.079, 17.519], [1.418, 4.628, 15.691], [2.769, 5.463, 13.064], [5.614, 3.52, 16.936], [2.016, 7.838, 15.423]]}, "run_times": ["melt and quench of 2 cells with the learned potential PET-MAD, 64 runs (164 atoms): 1,841 to 7,386 s each on 4 vCPUs (AMD EPYC, Intel Xeon).", "r²SCAN relaxation in VASP, 128 runs (164 atoms): 1,684 to 7,032 s each on 16 vCPUs (AMD EPYC, Intel Xeon).", "HSE06 single point in VASP, 4 runs (164 atoms): 1,469 to 5,395 s each on 16 vCPUs (AMD EPYC, Intel Xeon)."]}